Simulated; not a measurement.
{"formula": "Sr3InAlSn2", "space_group": "Imm2", "property": "Mössbauer parameters", "of": {"nucleus": "119Sn"}, "method": {"name": "r²SCAN", "program": "dft", "known_error": "In our tests its isomer shifts missed 27 measured ones by 0.12 mm/s on average, and its splittings were typically a quarter off, and too large for tin(II)."}, "notes": ["The parameters are for atoms at rest. Velocities are for the γ ray of 23.87 keV. The splitting has the sign of eQVzz, for the excited level's tabulated quadrupole moment Q of −132 mb (Stone, IAEA, INDC(NDS)-0833, 2021). A site's number counts its element's sites in the structure's order.", "The isomer shift is against CaSnO₃ or SnO₂, from the density at the nucleus by a straight line that is fitted to the measured shifts of 27 sites. How well it ranks similar crystals hasn't been tested.", "Spin–orbit coupling is left out, which can move the gradients at and beside In and Sn. In our tests it moved some heavy elements' by next to nothing, and Bi's in Bi₂Se₃ by over half."], "values": {"sites": {"Sn1": {"isomer_shift_mm_per_s": 1.84, "quadrupole_splitting_mm_per_s": 0.49, "Vzz_1e21_V_per_m2": -5.46, "asymmetry": 0.67, "Vzz_axis": "along b"}, "Sn2": {"isomer_shift_mm_per_s": 1.91, "quadrupole_splitting_mm_per_s": 0.71, "Vzz_1e21_V_per_m2": -8.53, "asymmetry": 0.2, "Vzz_axis": "along b"}}, "mean_isomer_shift_mm_per_s": 1.87}, "structure": {"cell": {"a": 4.552, "b": 5, "c": 20.284}, "sites": [["Sr", "2a", 0, 0, 0], ["Sr", "2a", 0, 0, 0.3661], ["Sr", "2b", 0, 0.5, 0.6813], ["In", "2b", 0, 0.5, 0.2448], ["Al", "2b", 0, 0.5, 0.1155], ["Sn", "2a", 0, 0, 0.5408], ["Sn", "2a", 0, 0, 0.8293]], "relaxed_in": "r²SCAN", "starting_structure": "a calculated one from the Open Quantum Materials Database"}, "ground_state": {"method": "r²SCAN", "program": "dft", "energy_above_hull_meV_per_atom": 14, "magnetic_order": "none"}, "notes_on_the_results": {"notes": ["By Löwdin's projections, Sn1's valence shell holds 1.27 s and 3.15 p electrons, of which the p orbital along the axis of Vzz holds 1.16 electrons, and the two across it 1.00 each on average; Sn2's valence shell holds 1.29 s and 3.10 p electrons, of which the p orbital along the axis of Vzz holds 1.16 electrons, and the two across it 0.97 each on average. These counts move charge from anions to cations, so they compare only between sites with like neighbours, and to about 0.03 electron. In our tests an imbalance of under 0.2 electron followed the gradient poorly. In a few test crystals an s electron was worth about +3.6 mm/s of shift, and a p electron −0.4."]}, "run_times": {"this_property": ["r²SCAN single point with electric field gradients, 2 runs (7 atoms): 16 s (784 k-points) and 32 s (1,728 k-points) on 16 vCPUs (AMD EPYC).", "r²SCAN single point (7 atoms, 384 k-points): 54 s on 4 vCPUs (AMD EPYC).", "Together these used 16 vCPU-minutes."]}}